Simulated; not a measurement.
{"formula": "V6O7F5", "space_group": "P1", "property": "relaxed structure and formation energy", "method": {"name": "r²SCAN+U (U = 1 eV on V)", "program": "dft", "known_error": "On oxides and halides with a U in our tests, it missed measured formation enthalpies by 0.03 eV per atom and volumes by 1% on average. Its competing phases and elements may have used any of our builds. Put on one zero, their energies agreed within 0.13 meV per atom in nine of ten, but about one magnetic run in fifty ended in another state."}, "notes": ["A learned potential took the relaxation's first steps, and DFT finished it. No distortion of lower symmetry was looked for, except any that an order of spins or orbitals brings, so the crystal may be unstable against one.", "The hull is built from a list of measured and predicted phases of these elements, in the same method. Most of those were relaxed by a learned potential and then loosely by DFT, which in a few left the potential's cell as it was.", "The energies of the metals with a U, and of O₂, F₂ and Cl₂, each have a shift that is fitted to measured formation enthalpies.", "In our tests on fluorides of Cr and Co, the method favoured the metal's higher valence by about 0.2 eV per metal atom, which bears on the energy above the hull.", "A label such as V1 counts that element's sites, in the structure's order.", "The formation energy is relative to V's fitted energy, O₂'s fitted energy and F₂'s fitted energy.", "In our tests on oxides, the gap in r²SCAN with a U missed measured ones by 0.5 eV on average, and was about as often too wide as too narrow.", "r²SCAN+U can choose the wrong magnetic order, or give one to a crystal that really has none."], "caution": "Some of these results are doubtful; see the notes after them.", "structure": {"cell": {"a": 5.509, "b": 5.522, "c": 7.25, "alpha": 71.71, "beta": 72.5, "gamma": 72}, "sites": [["V", "1a", 0, 0, 0], ["V", "1a", 0.0015, 0.9331, 0.4779], ["V", "1a", 0.29, 0.35, 0.1663], ["V", "1a", 0.2903, 0.3089, 0.6768], ["V", "1a", 0.6447, 0.6581, 0.8332], ["V", "1a", 0.6515, 0.6458, 0.3212], ["O", "1a", 0.0793, 0.0862, 0.206], ["O", "1a", 0.2831, 0.6707, 0.4994], ["O", "1a", 0.3614, 0.9591, 0.8282], ["O", "1a", 0.5402, 0.5441, 0.1319], ["O", "1a", 0.7514, 0.7545, 0.5264], ["O", "1a", 0.9444, 0.3513, 0.8297], ["O", "1a", 0.9978, 0.6375, 0.1569], ["F", "1a", 0.1975, 0.2091, 0.4675], ["F", "1a", 0.403, 0.4282, 0.8658], ["F", "1a", 0.6045, 0.0263, 0.1562], ["F", "1a", 0.6842, 0.2693, 0.5039], ["F", "1a", 0.8943, 0.8878, 0.7863]], "relaxed_in": "r²SCAN+U (U = 1 eV on V)", "before_relaxation": {"source": "a calculated one from the Materials Project", "space_group": "P1", "cell": {"a": 5.615, "b": 5.629, "c": 7.392, "alpha": 71.91, "beta": 72.51, "gamma": 71.81}, "sites": [["V", "1a", 0, 0, 0], ["V", "1a", 0.0016, 0.9366, 0.4763], ["V", "1a", 0.2932, 0.3517, 0.166], ["V", "1a", 0.2951, 0.3094, 0.6748], ["V", "1a", 0.6475, 0.6588, 0.8322], ["V", "1a", 0.6512, 0.6501, 0.3198], ["O", "1a", 0.0815, 0.0885, 0.2074], ["O", "1a", 0.2837, 0.6735, 0.4975], ["O", "1a", 0.3594, 0.9599, 0.8264], ["O", "1a", 0.5399, 0.5514, 0.129], ["O", "1a", 0.7537, 0.7574, 0.5254], ["O", "1a", 0.9487, 0.3524, 0.8308], ["O", "1a", 0.9984, 0.6396, 0.1578], ["F", "1a", 0.1984, 0.2102, 0.4667], ["F", "1a", 0.4091, 0.4256, 0.8653], ["F", "1a", 0.6068, 0.0318, 0.1588], ["F", "1a", 0.6833, 0.2723, 0.4999], ["F", "1a", 0.8914, 0.8939, 0.7839]]}}, "values": {"formation_energy_eV_per_atom": -2.76, "energy_above_hull_meV_per_atom": 28, "band_gap_eV": 0.43, "gap_is_direct": false, "least_direct_gap_eV": 0.5, "density_g_per_cm3": 4.39, "volume_Å3_per_atom": 10.78, "magnetic_order": "ferromagnetic", "kind_of_order_is_decided_in_this_method": true, "net_moment_μB_per_formula_unit": 11.0, "dimensions_of_bonding": 3, "is_polar": true, "nearest_neighbours_Å": {"V–O": 1.77, "V–F": 2.01}, "neighbours": {"V1": "4 O at 1.90 to 1.99 Å and 2 F at 2.12 Å [VO₄F₂ octahedron, angles 77 to 102°]", "V2": "3 O (1 at 1.77, 1 at 1.82 and 1 at 1.86 Å) and 3 F (1 at 2.09, 1 at 2.10 and 1 at 2.13 Å) [VO₃F₃ octahedron, uneven bonds, angles 79 to 108°]", "V3 and V4": "3 O at 1.88 to 2.03 Å and 3 F at 2.01 to 2.14 Å [VO₃F₃ octahedron, uneven bonds, angles 76 to 103°]", "V5 and V6": "4 O at 1.90 to 2.06 Å and 2 F at 2.03 to 2.07 Å [VO₄F₂ octahedron, angles 78 to 103°]", "O1, O3, O6 and O7": "3 V at 1.86 to 2.03 Å", "O2": "3 V (1 at 1.77, 1 at 2.00 and 1 at 2.04 Å)", "O4 and O5": "3 V at 1.82 to 2.06 Å", "F1": "3 V (1 at 2.01, 1 at 2.04 and 1 at 2.10 Å)", "F2": "3 V (1 at 2.01, 1 at 2.02 and 1 at 2.03 Å)", "F3 and F5": "3 V at 2.04 to 2.12 Å", "F4": "3 V (1 at 2.07, 1 at 2.13 and 1 at 2.14 Å)"}, "shortest_distances_of_other_pairs_Å": {"V–V": 2.81}, "lowest_mixture_of_other_formulas": [{"formula": "VOF", "space_group": "Pmn2_1", "share_of_atoms": 0.667, "formation_energy_eV_per_atom": -2.847, "structure_is_from": "our own calculations"}, {"formula": "V2O3F", "space_group": "Imma", "share_of_atoms": 0.333, "formation_energy_eV_per_atom": -2.67, "structure_is_from": "the Materials Project"}], "energy_above_that_mixture_meV_per_atom": 28}, "notes_on_the_results": {"notes": ["Through their 4 O and 2 F, V1, V5 and V6 each share edges with 2 V, and corners with 8 V (V–O/F–V 126 to 138°). Through their 3 O and 3 F, V2 to V4 each share edges with 2 V, and corners with 8 V (V–O/F–V 126 to 138°).", "Another structure of this formula, one from the Materials Project in space group Pm, lies 2 meV per atom below the crystal, which counts as a tie, and has nearly the same volume.", "Occupations of the d shells' natural orbitals, out of 1 for each spin, with U = 1 eV on V: V1, majority 0.94, 0.92, 0.30, 0.22, 0.21 and minority 0.22, 0.18, 0.11, 0.07 × 2; V2, majority 0.98, 0.38, 0.36, 0.32, 0.25 and minority 0.26, 0.24, 0.16, 0.14, 0.10; V3, majority 0.98, 0.97, 0.29, 0.23, 0.17 and minority 0.22, 0.15, 0.11, 0.07, 0.06; V4, majority 0.97, 0.91, 0.29, 0.26, 0.17 and minority 0.23, 0.16, 0.10, 0.08, 0.07. Other sites are left out.", "The electrons with a U may settle in several states, and this is the lowest that a search found in this cell.", "The band gap is indirect, from the zone-boundary point k = (0, 0.5, 0) to Γ. Both edges of the gap belong to the majority spin. The least direct gap within one spin lies at a point near k = (0.04, 0.14, 0.01). Here k is in the reciprocal axes of the conventional cell."]}, "run_times": {"relaxation_and_ground_state": ["The learned potential PET-OMat, first guess at the structure, which DFT may not use (18 atoms): 10 s on 4 vCPUs (AMD EPYC).", "r²SCAN+U single point, 56 runs (spin-polarised): from 8 s (18 atoms, 60 k-points, light settings) to 1.9 min (36 atoms, 112 k-points) on 16 vCPUs, summing to 24 min.", "r²SCAN+U single point, 3 runs (18 atoms, light settings): from 27 s (36 k-points, spin-polarised) to 44 s (60 k-points) on 4 vCPUs, summing to 1.7 min.", "r²SCAN+U search for the lowest filling of the orbitals, 2 runs (18 atoms, 18 k-points, spin-polarised, light settings): 40 s to 2.1 min each on 4 vCPUs.", "r²SCAN+U relaxation, 4 runs (spin-polarised): from 42 s (18 atoms, 112 k-points, 7 steps) to 95 s (36 atoms, 60 k-points, 8 steps) on 16 vCPUs, summing to 5.1 min.", "r²SCAN+U single point with band energies, 3 runs (18 atoms, 224 k-points, spin-polarised): from 29 s (bands at 15 k-points) to 73 s (bands at 385 k-points) on 16 vCPUs (AMD EPYC), summing to 2.8 min.", "Together these used 8.8 vCPU-hours."]}}